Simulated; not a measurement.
{"what": "Modifying a surface, as before an etch: added S, on bare Al(111)", "coverage": "6 S atoms in the cell, which is 7.3 per nm², or 1/2 for each (1×1) cell of the unreconstructed face", "series": "The coverage changes, through 1, 3, 4, 6, 9 and 12 in the cell.", "method": "Plane-wave PAW DFT in our DFT code, with a smooth cutoff centred on 570 eV, a shifted 4×4 mesh, a dipole correction, and Gaussian smearing of 0.2 eV, extrapolated to zero. Slabs and gases were relaxed in r²SCAN+rVV10. RPBE and rev-vdW-DF2 are single points on the r²SCAN+rVV10 structures and lattice, and of those only rev-vdW-DF2 has dispersion. The cell keeps the untreated lattice, so a modified layer can be strained. Energies have no zero-point, thermal or spin–orbit terms, and none is a barrier. Each slab's energy had a search for lower electronic states, spin-polarised ones included. Each gas is the lowest of a few shapes, in each functional's own lowest spin, which needn't be the measured ground state.", "starting_surface": "Al₆₀, over 82.7 Å². The slab was cut from the bulk crystal, with 5 atomic layers. The lowest 2 are held at the bulk's places.", "search": "Basin hopping with short anneals, on the learned potentials PET-MAD-XS and PET-MAD-S (1.6), which have no spin, tried 10,294 structures, with the added atoms on the surface, in its bonds and beneath it. From the lowest, 200 more were tried on another learned potential. The lowest structures at a lower coverage (repeated at other sites) and with other added elements were also tried here, first on a learned potential. The surface's own atoms could move, but none was added or lost. A structure didn't count if a molecule had come off, if two like added atoms had bonded, if one lay among the held atoms, or if it stood over 6 Å above the starting top. DFT calculated 20 of them and relaxed 3, with PET-MAD-S choosing the optimiser's steps. DFT ranked them without spin, apart from the few that had a search for lower states. The lowest in this cell needn't be the real surface's form, nor one that it can reach.", "known_errors": "This kind's check against measurements passed for structures, and missed for energies and levels. In r²SCAN+rVV10, 25 bond lengths of adatoms on metals, Si and Ge were off by a mean 1.3% (0.03 Å), and the commonest site was right in all 30 layers, though for I on Ni(100) the lowest structure was a rebuilt one, and not the measured overlayer. It overbound H, O, Cl and I on metals by a mean 12% of the bond to the free atom (0.41 eV in 14 cases, against a mark of 8%), and by 28% in the four with a halogen. On those 14, rev-vdW-DF2 erred by 12% and RPBE by 5%. They take the lowest calculated coverage, which can be below the measured one. In r²SCAN+rVV10, eight changes of a work function, ionisation energy or electron affinity were off by a mean 38% (0.51 eV, against a mark of 25%), and 11 of 12 measured signs were right. The largest error was 87% (2.6 eV), for O on diamond, where the search found a rebuilt layer that the real surface needn't have. Against nine measured enthalpies of reactions among main-group gases, the bare electronic energies were off by a mean 2% (0.16 eV) in r²SCAN+rVV10, 8% in RPBE, 5% in rev-vdW-DF2 and 2% in HSE06. Against four of tungsten's fluorides, which also lack spin–orbit coupling, r²SCAN+rVV10 overbound by a mean 7% (0.9 eV). Removal energies haven't been checked against measurements, and aren't etch rates. They can jump by several eV between coverages, with how well the hole heals. Of about 1,600 whose remaining atoms another calculation also reached, a fifth were over 10% lower with the rest in its lowest known form. RPBE's removal energies can be far below the others'. In one test each on Si, TiN and HfO₂, relaxing the slabs in RPBE at its own volume raised them by 1, 5 and 19% (up to 0.65 eV), which closed under a fifth of that difference. A second search, twice as hard and from another seed, ended over 0.05 eV a cell above or below the first in 3 of 78 plain overlayers, and in 33 of 76 rebuilt layers. Those 33 differed by a median 3% of the mean reaction energy (0.04 eV), and four by over 10%. On the same structures and one k-point, VASP differed from our DFT code by a mean 0.7% in both 173 reaction energies (0.01 eV) and 100 removal energies (0.03 eV). Lower structures can still have been missed. A rebuilt layer's shift of levels depends on the structure that its search ended in, which all the methods share. In 76 such layers a second search moved it by a mean 22% (0.24 eV) in r²SCAN+rVV10, and by up to 2 eV, with a change of sign. It moved 78 plain overlayers' shifts by a mean 4%, and seven of those by 0.05 to 0.5 eV.", "lowest_structure_in_r²SCAN+rVV10": "Back bonds broken in the cell: 12. Added atoms that lie beneath a neighbour: 1. Atoms other than H, N, O, S and halogens that lie over 1.2 Å from the starting places that they best match: 2 Al (up to 2.2 Å; 2 lifted by over 1.5 Å, and at most 2.1).", "reaction_energies_eV (negative is downhill)": [{"reaction": "1/2 S₂(g) → S(surface)", "mean_from_the_starting_surface": {"r²SCAN+rVV10": -2.58, "RPBE": -2.03, "rev-vdW-DF2": -2.5}, "methods_on_its_sign": "they agree", "mean_from_4_to_6_in_the_cell": {"r²SCAN+rVV10": -2.46, "RPBE": -1.94, "rev-vdW-DF2": -2.53}}, {"reaction": "S(g) → S(surface)", "mean_from_the_starting_surface": {"r²SCAN+rVV10": -5.0, "RPBE": -4.38, "rev-vdW-DF2": -4.96}, "methods_on_its_sign": "they agree"}, {"reaction": "H₂S(g) → S(surface) + H₂(g)", "mean_from_the_starting_surface": {"r²SCAN+rVV10": -1.76, "RPBE": -1.27, "rev-vdW-DF2": -1.73}, "methods_on_its_sign": "they agree"}], "taking_off_an_atom": {"about": "The energy to take one atom of the surface into the gas, alone or with ligands from within 5 Å. PET-MAD-S ranked up to 12 unlike atoms that have enough within that reach, mostly with only their own and the nearest others, and DFT relaxed what the easiest of those left behind. That had no further search, so each value is an upper bound on its reaction's energy in this cell. A lone atom was taken from a modified site. Bonds and moves are net changes, since a like atom can drop into the hole. Only these products were tried.", "from_this_surface": [{"leaves_as": "Al(g)", "its_unpaired_electrons_in_r²SCAN+rVV10": 1, "energy_eV": {"r²SCAN+rVV10": 4.02, "RPBE": 3.3, "rev-vdW-DF2": 3.56}, "methods_on_the_sign": "they agree", "bonds_cut": {"Al–Al": 7, "Al–S": 1}, "atoms_tried": 6, "largest_move_of_the_rest_Å": 0.17}], "from_the_starting_surface": [{"leaves_as": "Al(g)", "its_unpaired_electrons_in_r²SCAN+rVV10": 1, "energy_eV": {"r²SCAN+rVV10": 4.39, "RPBE": 3.73, "rev-vdW-DF2": 3.83}, "methods_on_the_sign": "they agree", "bonds_cut": {"Al–Al": 9}, "atoms_tried": 1, "largest_move_of_the_rest_Å": 0.04}]}, "the_modified_layer": {"about": "All in r²SCAN+rVV10, as means over each group. For the surface's own atoms, two numbers are the values before and after the modification. Bonds are judged by distance. A back bond joins two of the starting surface's atoms, other than H and terminal groups, and counts as broken once it's 25% longer or another atom has gone into it. ICOHP (more negative for a stronger covalent bond, and not a bond energy) and the bond order ICOBI come from our DFT code's own, still provisional projection, and compare only between bonds of the same elements. Bader's charges are left out where their basins are in doubt. Löwdin's depend on the projection, and show only trends.", "added_atoms": [{"atoms": "4 S, bonded to 3 Al", "height_over_those_Å": 1.11, "Bader_charge_e": -1.61, "Löwdin_charge_e": -0.27, "S–Al": {"length_Å": 2.324, "range_Å": [2.23, 2.38], "ICOHP_eV": -4.65, "ICOBI": 0.66}}, {"atoms": "1 S, bonded to 2 Al", "height_over_those_Å": 1.53, "Bader_charge_e": -1.51, "Löwdin_charge_e": -0.39, "S–Al": {"length_Å": 2.19, "ICOHP_eV": -6.26, "ICOBI": 0.93}}, {"atoms": "1 S, bonded to 5 Al, with at least one of those over 0.6 Å above it", "height_over_those_Å": -0.17, "Bader_charge_e": -1.76, "Löwdin_charge_e": -0.28, "S–Al": {"length_Å": 2.511, "range_Å": [2.34, 2.69], "ICOHP_eV": -2.94, "ICOBI": 0.39}}], "lowest_and_highest_added_atom_over_the_starting_top_Å": [0.28, 3.67], "mean_distance_to_the_nearest_like_added_atom_Å": {"S": 3.49}, "the_surface's_atoms": [{"atoms": "8 Al, bonded to 1 S of the added atoms", "rise_Å": -0.07, "Bader_charge_e": [null, 0.41], "change_of_Löwdin_charge_e": 0.08, "back_bonds_an_atom": {"before": 9.4, "kept": 8.4, "broken": 1.0}, "kept_back_bonds": {"to": "Al", "length_Å": [2.834, 2.845], "ICOHP_eV": [-1.9, -1.87], "ICOBI": [0.291, 0.277]}}, {"atoms": "1 Al, bonded to 3 S of the added atoms", "rise_Å": 0.54, "Bader_charge_e": [0.01, 1.33], "change_of_Löwdin_charge_e": 0.3, "back_bonds_an_atom": {"before": 9.0, "kept": 9.0}, "kept_back_bonds": {"to": "Al", "length_Å": [2.833, 3.089], "ICOHP_eV": [-1.97, -1.09], "ICOBI": [0.305, 0.155]}}, {"atoms": "2 lifted Al, bonded to 4 S of the added atoms", "rise_Å": 2.14, "Bader_charge_e": [0.01, 2.35], "change_of_Löwdin_charge_e": 0.62, "back_bonds_an_atom": {"before": 9.0, "kept": 3.0, "broken": 6.0}, "kept_back_bonds": {"to": "Al", "length_Å": [2.82, 3.218], "ICOHP_eV": [-2.22, -0.46], "ICOBI": [0.341, 0.047]}}], "broken_back_bonds_in_the_cell": 12}, "levels_eV": {"work_function_before_and_after": {"r²SCAN+rVV10": [4.19, 4.92], "RPBE": [4.02, 4.75], "rev-vdW-DF2": [4.24, 5.0]}, "its_change": {"r²SCAN+rVV10": 0.73, "RPBE": 0.73, "rev-vdW-DF2": 0.76}}, "other_structures": {"others_that_r²SCAN+rVV10_relaxed_to_within_0.01_to_0.2_eV_a_cell": 0, "some_with_other_sites_or_bonds (which needn't be the next lowest)": [{"r²SCAN+rVV10_energy_above_this_one_eV_a_cell": 0.7, "added_atoms": "4 S bonded to 3 Al, in an fcc hollow; 2 S bonded to 3 Al, in an hcp hollow. Broken bonds of the surface's own: 0."}]}, "structure": {"about": "Relaxed in r²SCAN+rVV10, in Cartesian Å, and without its 36 deepest atoms.", "cell": [[9.77, 0.0, 0.0], [-4.885, 8.461, 0.0], [0.0, 0.0, 29.0]], "added": ["S 5.08 8.11 14.97", "S -1.65 6.57 13.30", "S 4.90 4.72 13.29", "S 2.75 1.78 13.06", "S 1.97 6.97 13.06", "S -4.40 7.63 11.58"], "others": ["Al -3.13 8.27 13.44", "Al 4.17 6.85 13.43", "Al -3.12 5.41 11.83", "Al 6.59 0.03 11.27", "Al 1.59 2.77 11.26", "Al 1.63 5.49 11.24", "Al 4.20 1.34 11.24", "Al -0.74 7.03 11.20", "Al 4.05 4.14 11.19", "Al -0.77 4.12 11.14", "Al 6.59 2.74 11.14", "Al -0.79 1.38 11.09", "Al -1.69 5.67 9.02", "Al 5.70 4.30 9.01", "Al -1.66 8.46 9.00", "Al 3.27 5.65 8.99", "Al 5.68 7.08 8.96", "Al 0.85 7.02 8.96", "Al 3.26 2.78 8.95", "Al 3.25 8.44 8.89", "Al 0.84 1.42 8.88", "Al 8.13 2.83 8.85", "Al 5.71 1.40 8.82", "Al 0.82 4.21 8.82"]}, "run_times": ["r²SCAN+rVV10 relaxation of the starting surface in our DFT code, with other functionals' single points (60 atoms): 284 s on 16 vCPUs (AMD EPYC).", "r²SCAN+rVV10 relaxations of a gas in our DFT code, with other functionals' single points, 5 runs (1 to 3 atoms): 29 to 1,029 s each on 8 vCPUs (AMD EPYC).", "relaxations with the treatment undone, on the learned potential PET-MAD-S (1.6): 41 s on 32 vCPUs (Intel Xeon).", "r²SCAN+rVV10 relaxations of the surfaces that products leave behind, in our DFT code, with other functionals' single points, 2 runs (59 to 65 atoms): 225 to 505 s each on 32 vCPUs (AMD EPYC 9755, Intel Xeon).", "basin hopping on the learned potentials PET-MAD-XS and PET-MAD-S (1.6), 2 runs (66 atoms): 712 to 947 s each on 16 vCPUs (AMD EPYC).", "random changes to structures, with no calculation: 6 s on 4 vCPUs (AMD EPYC).", "relaxations with a learned potential, and not DFT, 3 runs (66 atoms): 1 to 29 s each on one shared H100.", "r²SCAN+rVV10 relaxations of a coverage's candidates in our DFT code, with other functionals' single points (66 atoms): 1,385 s on 32 vCPUs (AMD EPYC 9755)."]}